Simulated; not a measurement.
{"step": "CHCC* → CH* + C2*", "face": "Ti₅Si₃(0001)", "about": "Part of a network of reactions for the thermal atomic layer deposition of Ti5Si3 on itself. The slab was cut from the crystal at rev-vdW-DF2's lattice (a = 7.444, c = 5.105 Å), and is 7.7 Å thick, with its lowest 53% of atoms held and Si and Ti outermost. In rev-vdW-DF2 it had the lowest surface energy of 13 endings of 3 low-index faces that aren't polar, each in its smallest cell, at chemical potentials midway between those of the film's equilibria with its two neighbouring solids. It's a magnet in rev-vdW-DF2, with up to 0.3 μB on an atom, and the learned potentials that proposed its structures take no spin. In rev-vdW-DF2's tests of this slab with Cl, CO and an adatom, a finer k-mesh than the energies' moved an energy of adsorption by up to 0.005 eV (0.2%), and more held layers by 0.08 eV (3.8%), where the percentages are of those energies' mean size. The moments lie in the slab's held underside, and the calculated crystal has none. They vary by a few μB a cell with the method and the k-mesh, at little cost in energy. r²SCAN+rVV10 would make the clean slab a stronger magnet, and 10 meV an atom lower than without spin, but that state isn't used.", "method": "Plane-wave PAW DFT in our DFT code. rev-vdW-DF2 made the structures and vibrations, from starts that learned potentials proposed, and r²SCAN+rVV10, optB88-vdW and RPBE are single points on those structures. optB88-vdW is close kin to rev-vdW-DF2, so their agreement shows little, and RPBE has no dispersion, so it binds large fragments too weakly. A star marks what is adsorbed. Each fragment is alone in its cell on a clean face, where a film that grows is crowded and rough. Energies are electronic, with no zero-point energy unless they say so. The slab is Ti54Si36, with its lowest 48 atoms held, in a cell of 1.44 nm² by 22.5 Å, with a dipole correction. Its k-mesh is 2×2 shifted for structures and 3×3 shifted for energies, which are extrapolated from a Gaussian smearing of 0.2 eV. Each energy had a search for lower electronic states. rev-vdW-DF2's also tested for a magnet, and the other methods have spin only where it found one. Wavenumbers are with the slab held still, so by the reduced mass the stretch of a bond to one of its atoms is too low, by up to about half where that atom is much the lighter. Reactants and products are each at their lowest found, and apart, from runs that aren't among those timed here. Atoms count as bonded within 1.22 times the sum of their covalent radii plus 0.1 Å, and hollows of different stacking aren't told apart.", "search": "The learned potential PET-MAD began 18 scans and 40 guesses with the bonds half made, and refined the lowest, which it also tried at 24 other places. Another learned potential climbed from 32 copies of the lowest tops. DFT tried 2 of the lowest paths, and a lower one may exist. Moves between sites and conformers are taken to be faster than the step. One calculator jumped between all these structures, which is the likely cause of any warning on its trajectory's energy.", "known_errors": ["Against 15 barriers of small molecules on Ru, Rh, Ir and NiAl, derived from measurements (three are those of functionals that match molecular beams, one of them RPBE), the mean absolute error was 0.41 eV (46% of the mean size) in rev-vdW-DF2, 0.50 (55%) in r²SCAN+rVV10, 0.35 (39%) in optB88-vdW and 0.16 (18%) in RPBE. On average rev-vdW-DF2 put the 7 from the gas 0.56 eV (77%) too low, the 5 splittings on the surface 0.29 eV (31%) too low and the 3 recombinations 0.28 eV (22%) too high. In rev-vdW-DF2, 29 differences between them of over 0.2 eV (0.87 on average) were 58% off, and 86% had the right sign. So rev-vdW-DF2 missed our pass mark (0.2 eV and 25%, with differences under 50% off and 85% right in sign). RPBE met it. Trends between faces are barely tested. No measured case had a halogen, a precursor or a large ligand, or was on Mo or a silicide.", "A random 162 steps were searched again on PET-MAD alone, about three times as hard and from another seed. In rev-vdW-DF2 its top was over 0.1 eV lower (about 14% of a typical barrier) in 24, and that much higher in 11. Only 10 of the lower ones were converged saddles that lead to the products, and those were at most 0.5 eV lower.", "As a test of the program alone, VASP made r²SCAN+rVV10 single points on the same structures for 1099 steps of smaller fragments without spin. Its barriers differed from our DFT code's by a mean 0.004 eV (0.6% of their mean size), and by at most 0.03."], "outcome": "The top is a saddle that was converged on DFT's forces, with a negative curvature along its mode. DFT relaxations from its two sides gave the structures before and after it. Those could stop at 0.05 eV/Å, so either may be a shelf and no true minimum.", "top_above_the_reactants_eV": {"rev-vdW-DF2": 1.44, "r²SCAN+rVV10": 1.5, "optB88-vdW": 1.38, "RPBE": 1.48, "range": "0.12 eV, 8% of their mean size (0.12 eV without RPBE)"}, "reaction_energy_eV": {"rev-vdW-DF2": -1.58, "r²SCAN+rVV10": -1.66, "optB88-vdW": -1.55, "RPBE": -1.19, "range": "0.47 eV, 31% of their mean size (0.11 eV without RPBE)", "signs": "agree"}, "rates": {"about": "By transition-state theory, at kT/h over the highest in free energy of the top and the two sides, with no tunnelling, diffusion or count of equivalent paths. Where two fragments meet, a constant is per site, and is to be multiplied by both coverages. The adsorbate's atoms vibrate harmonically on a rigid slab, with imaginary modes and those under 50 cm⁻¹ raised to that, which understates the entropy of what is loosely bound.", "°C": [200, 300, 400], "forward": {"rev-vdW-DF2_zero_point_change_to_the_top_eV": -0.05, "rev-vdW-DF2_prefactor_over_the_top_at_300_°C_per_s": "8.9e+12", "log10_rate_constant_per_s": {"rev-vdW-DF2": [-1.8, 0.8, 2.7], "r²SCAN+rVV10": [-2.5, 0.3, 2.2], "optB88-vdW": [-1.2, 1.3, 3.1], "RPBE": [-2.2, 0.5, 2.4], "range": [1.3, 1.0, 0.9], "range_without_RPBE": [1.3, 1.0, 0.9]}}, "backward": {"rev-vdW-DF2_zero_point_change_to_the_top_eV": 0.05, "rev-vdW-DF2_prefactor_over_the_top_at_300_°C_per_s": "3.8e+12", "log10_rate_constant_per_s": {"rev-vdW-DF2": [-20.1, -14.4, -10.4], "r²SCAN+rVV10": [-21.6, -15.6, -11.4], "optB88-vdW": [-19.1, -13.6, -9.7], "RPBE": [-16.3, -11.3, -7.8], "range": [5.3, 4.3, 3.6], "range_without_RPBE": [2.5, 2.0, 1.7]}}}, "in_rev-vdW-DF2": {"apart": {"CHCC*": "C to 1 Si and 2 Ti (×2); C to 3 Ti", "CH*": "C to 1 Si and 3 Ti", "C2*": "C to 1 Si and 3 Ti; C to 6 Ti"}, "along_the_path": {"before": {"eV_against_the_top_on_the_structures_mesh": -1.43, "parting_C2–C3_Å": 1.45, "bonded": "C to 1 Si and 2 Ti (×2); C to 3 Ti"}, "top": {"eV_against_the_top_on_the_structures_mesh": 0.0, "parting_C2–C3_Å": 2.39, "bonded": "C to 1 Si and 2 Ti; C to 3 Ti; C to 1 Si and 1 Ti"}, "after": {"eV_against_the_top_on_the_structures_mesh": -0.96, "parting_C2–C3_Å": 3.37, "bonded": "C to 1 Si and 2 Ti; C to 3 Ti; C to 2 Si and 2 Ti"}}, "at_the_top": {"bonds_to_the_slab_Å": {"C1–Si(s)": [1.86], "C1–Ti(s)": [2.13, 2.15], "C2–Ti(s)": [2.06, 2.17, 2.27], "C3–Si(s)": [1.85], "C3–Ti(s)": [1.97]}, "own_bonds_Å": {"C1–C2": 1.32, "C3–H4": 1.1}, "bader_charge_e": -2.97, "bader_charges_e": {"C1": -1.17, "C2": -0.71, "C3": -1.18, "H4": 0.08}, "work_function_eV": {"clean": 4.54, "with_it": 4.55}, "d_band_centre_of_the_bonded_atoms_when_clean_eV": 0.95, "moment_of_the_cell_μB": {"clean": 2.07, "with_it": 1.81}, "largest_move_of_a_slab_atom_Å": 0.28, "wavenumbers_cm-1": "186i 348 402 435 478 500 530 591 690 757 1497 3049", "structure_Å": "C1 0.00 0.00 1.07; C2 -0.09 -1.31 1.00; C3 1.55 -3.04 1.23; H4 1.87 -3.06 2.28; Ti(s) -1.65 -0.43 -0.22; Ti(s) 1.68 -0.47 -0.16; Si(s) 0.02 1.57 0.07; Ti(s) 0.05 -3.08 -0.05; Si(s) 2.73 -2.83 -0.18"}}, "doubts": ["Some of these results are doubtful; see the notes after them."], "notes_on_the_results": {"doubts": ["CHCC* has no spin in r²SCAN+rVV10, which would make the slab a stronger magnet. Its energy includes rev-vdW-DF2's change with spin less the clean slab's, of -0.01 eV.", "CHCC* had the program's warning on its electronic state: unconfirmed state.", "CH* has no spin in r²SCAN+rVV10, which would make the slab a stronger magnet. Its energy includes rev-vdW-DF2's change with spin less the clean slab's, of -0.02 eV.", "CH* had the program's warning on its electronic state: unconfirmed state.", "C2* has no spin in r²SCAN+rVV10, which would make the slab a stronger magnet. Its energy includes rev-vdW-DF2's change with spin less the clean slab's, of -0.02 eV.", "C2* had the program's warning on its electronic state: unconfirmed state.", "C2* has an atom of C sunk below the slab's outer ones, and lies 0.93 eV in rev-vdW-DF2 under its lowest pose without that. Sites under a face weren't sought, so another face's or fragment's may have been missed.", "The top has no spin in r²SCAN+rVV10, which would make the slab a stronger magnet. Its energy includes rev-vdW-DF2's change with spin less the clean slab's, of -0.01 eV.", "The top had the program's warning on its electronic state: unconfirmed state."]}, "run_times": ["a search for a fragment's poses with the learned potential PET-MAD (94 atoms): 471 s on 16 vCPUs (AMD EPYC).", "a search for a step's saddles with the learned potential PET-MAD (94 atoms): 433 s on 16 vCPUs (Intel Xeon).", "rev-vdW-DF2 search for a saddle and its ends in our DFT code, with the learned potential PET-MAD choosing the steps (94 atoms): 2,317 s on 16 vCPUs (Intel Xeon).", "rev-vdW-DF2 relaxation of a slab in our DFT code (90 atoms): 360 s on 16 vCPUs (AMD EPYC).", "rev-vdW-DF2 single point on a slab in our DFT code, with a search for lower electronic states, 5 runs (90 to 94 atoms): 161 to 2,087 s each on 16 vCPUs (AMD EPYC, Intel Xeon).", "r²SCAN+rVV10 single point on a slab in our DFT code, with a search for lower electronic states, 2 runs (90 to 94 atoms): 187 to 225 s each on 16 vCPUs (AMD EPYC).", "optB88-vdW single point on a slab in our DFT code, with a search for lower electronic states, 2 runs (90 to 94 atoms): 1,574 to 1,603 s each on 16 vCPUs (Intel Xeon).", "RPBE single point on a slab in our DFT code, with a search for lower electronic states, 2 runs (90 to 94 atoms): 799 to 2,592 s each on 16 vCPUs (AMD EPYC, Intel Xeon).", "searches for saddles and their ends with a learned potential, and not DFT (94 atoms): 22 s on one shared H100.", "rev-vdW-DF2 force constants of an adsorbate by finite differences in our DFT code (94 atoms): 790 s on 16 vCPUs (AMD EPYC)."]}